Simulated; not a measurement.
{"formula": "YFe4Ge2", "space_group": "P4_2/mnm", "property": "magnetic ground state among collinear orders", "method": {"name": "r²SCAN", "program": "dft", "known_error": "On metals of V to Ni other than oxides and halides in our tests, it told rightly whether a magnet has a net moment or is an antiferromagnet in 82 of 96, made strong magnets' net moments 14% too large on average, and gave moments to 13 of 22 that have no magnetic order."}, "notes": ["The moments are spins alone, and a site's is that within a sphere whose radius is about 0.4 of its atom's shortest bond.", "Moments that are too large can reverse the polarisation's sign, as they do in iron.", "r²SCAN puts the magnetic metals Cr, Fe and Co too low in energy beside many of their compounds, so one that has been made can seem unstable, most of all where that element is among its competing phases.", "In our tests r²SCAN made most magnetic metals' net moments too large, a few by over half. A weak moment can be several times too large, and even a large one may not be real."], "caution": "Some of these results are doubtful; see the notes after them.", "structure": {"cell": {"a": 7.726, "c": 3.564}, "sites": [["Y", "2a", 0, 0, 0], ["Fe", "8i", 0.1515, 0.5775, 0], ["Ge", "4f", 0.2825, 0.2825, 0]], "relaxed_in": "r²SCAN", "starting_structure": "a calculated one from the Materials Cloud three-dimensional crystals database, as copied in the data set Massive Atomic Diversity"}, "values": {"magnetic_order": "ferromagnetic", "kind_of_order_is_decided_in_this_method": true, "net_moment_μB_per_formula_unit": 9.9, "magnetisation_T": 1.09, "site_moments_μB": {"Y": -0.16, "Fe": 2.7, "Ge": -0.07}, "spin_polarisation_at_fermi_level_percent": -31, "list_of_orders": [{"order": "parallel spins", "energy_meV_per_magnetic_atom": 0}, {"order": "spins opposed in none of the Fe–Fe pairs at 2.58 Å, half at 2.96 Å and half at 4.65 Å", "energy_meV_per_magnetic_atom": 44}, {"order": "spins opposed in none of the Fe–Fe pairs at 2.58 Å, all at 2.96 Å and all at 4.65 Å", "energy_meV_per_magnetic_atom": 59}, {"order": "spins opposed in half of the Fe–Fe pairs at 2.58 Å, none at 2.96 Å and none at 4.65 Å", "energy_meV_per_magnetic_atom": 111}, {"order": "spins opposed in all of the Fe–Fe pairs at 2.58 Å, none at 2.96 Å and none at 4.65 Å", "energy_meV_per_magnetic_atom": 284}]}, "measured": ["Measured on Y(Fe2Ge)2 (Pnnm): ordered moment 0.63 μB (polycrystal, for Fe, 1.5 K, neutron powder diffraction)."], "ground_state": {"method": "r²SCAN", "program": "dft", "energy_above_hull_meV_per_atom": 69}, "notes_on_the_results": {"notes": ["By their coarse meshes of k-points, the list's energies can be several meV off.", "The polarisation is averaged over about 0.1 eV, and is negative since it favours the minority spin.", "Another structure of this formula, one from the Materials Project in space group Pnnm, lies 26 meV per atom below the crystal.", "This is the lowest state found from 23 collinear starts. The list's distances and energies, per Fe, are from rougher runs with fewer k-points, on the structure relaxed from parallel spins. With the two compared states relaxed and with the full k-points, the best other state of this shape lies 40 meV per Fe higher. One opposed order ends in a cell of another shape, which differs from this one by a strain of up to 10%, and lies 28 meV per Fe above this state. That isn't a coupling of the spins. The list leaves out further states, from +120 up."]}}